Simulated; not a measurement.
{"material": "amorphous SiO₂/largely crystalline HfO₂ with an oxide layer of 50% Be and 50% Sn", "family": "dipole layers between amorphous silica and largely crystalline hafnia", "design": {"dopant": "Sn", "codopant": "Be", "share": 50}, "added_cations_1e14_per_cm2": {"Be": 3.63, "Sn": 3.63}, "method": "Learned potentials made this structure. NEP89 quenched the two films, and PET-MAD relaxed them, and then, with every mass set to 25 u, melted the middle of the stack at 5000 K, held it at 3200 K for 4.5 ps, cooled it to 1400 K in 9 ps and then to 100 K, and relaxed it. r²SCAN at 500 eV (PAW, Γ point, dipole correction) then relaxed it for up to 12 steps, towards 0.12 eV/Å. Atoms tagged 0 stayed where the potentials put them, and those tagged 2 moved as one body. The undoped stacks' and crystalline oxides' values were calculated beforehand in the DFT code, with the same PAW files. A threshold shift is the vacuum step of a blank, which is the same stack with a layer of HfO₂, less this stack's.", "check_against_measurements": "This method missed its check: for six elements, differences between mean shifts were 0.32 V off, where 0.25 was allowed and predicting no change gives 0.44. That supports a large change's direction, and not its size. The other quantities are unchecked. No measured shift was compared for Be. No measured shift was compared for Sn.", "limits": "There is no silicon channel, gate metal or fixed charge, and the layer was put at the interface by hand. The potentials have no explicit long-range electrostatics. PET-MAD's energies favour large dipoles more than r²SCAN's do, so it probably exaggerates differences between layers. The slab's free faces can set its gap. The melt's height is fixed by an assumed volume for each oxide, which the added thickness mostly repeats.", "note": "This is one small glass. Its step scatters from glass to glass by 0.6 to 1.2 V, depending on the layer, so only the mean of many is a prediction. A state's shares are as the DFT code divides it among the atoms, and another division would give other shares.", "zero_of_the_shifts": "The blank only adds HfO₂ to HfO₂, which should shift nothing, yet its vacuum step lies 0.26 ± 0.05 V from that of the stack with no layer, for an unknown cause. So the zero of these shifts is unsure by about that much, and those from the blank were mostly more negative than the measured ones.", "threshold_shift_of_all_cells_V": {"mean": -0.002, "standard_error": 0.074, "cells": 120, "mean_from_the_stack_with_no_layer": 0.257}, "r2SCAN": {"vacuum_step_hafnia_less_silica_eV": -1.141, "slab_gap_eV": 2.73, "highest_filled_state_shares": {"O": 0.95, "Si": 0.0, "Hf": 0.05, "Be": 0.0, "Sn": 0.0}, "lowest_empty_state_shares": {"O": 0.57, "Si": 0.01, "Hf": 0.04, "Be": 0.01, "Sn": 0.36}, "threshold_shift_V": 0.344, "largest_force_left_eV_per_angstrom": 0.099, "dopants": {"Be": {"effective_coordination_number": 2.89, "oxygen_bond_angstrom": 1.549, "share_of_its_oxygens_on_Si": 0.2, "share_of_its_oxygens_on_Hf": 0.8}, "Sn": {"effective_coordination_number": 4.76, "oxygen_bond_angstrom": 2.016, "share_of_its_oxygens_on_Si": 0.21, "share_of_its_oxygens_on_Hf": 0.74}}, "Si_O_Si_bridges": 45, "oxygens_on_one_Si": 6, "O_O_bonds": 0}, "structure_from_the_learned_potentials": {"cell_angstrom": [10.5, 10.5, 28.0], "elements": "O Si O O Si O O O Si O O O Si Si O O Si O O Si Si Si O O O O O O O Si Si O O Si O Si Si O Si O O O O O O O Si O O Si O Si O Si O Si O O O Si O O O Si O O Si Si O O O O O O Hf O O Hf O Hf O Hf O O Hf O O O O O O Hf O O Hf Hf O O Hf O Hf O O O O O O Hf Hf Hf O Hf O Hf Hf O Hf O O O O Hf O O O Hf Hf O O Hf O O O Hf O O Hf O O O Hf O O O Be O Sn O Be O O O Sn O Be Be O Sn O O O Sn O O", "tags": "11101001111001111000000001101101110011010000100011111010011010010000101122212222121121212211212111112211211111222112112211221221122212111222122111111111111111111111", "positions_angstrom": [[3.42, 0.938, 16.435], [9.801, 9.483, 11.761], [5.955, 6.148, 8.889], [5.727, 4.44, 7.116], [4.184, 8.385, 11.411], [9.86, 3.636, 5.717], [4.069, 10.345, 7.455], [7.576, 7.735, 10.171], [0.256, 3.46, 10.733], [6.828, 3.85, 9.455], [4.257, 0.097, 13.666], [3.89, 1.062, 5.113], [5.192, 7.603, 5.901], [5.966, 1.327, 10.851], [1.135, 4.47, 9.818], [3.194, 5.803, 8.953], [1.579, 5.887, 9.092], [2.062, 2.992, 5.466], [9.553, 6.292, 5.875], [6.739, 4.906, 8.274], [4.602, 10.347, 5.91], [10.162, 10.208, 6.343], [0.714, 2.523, 7.653], [4.682, 3.587, 5.029], [3.867, 2.398, 7.371], [8.743, 8.401, 12.431], [2.122, 1.179, 12.092], [0.279, 1.008, 5.545], [8.792, 2.141, 8.79], [8.456, 8.624, 9.2], [3.622, 2.554, 5.752], [1.148, 6.948, 10.257], [4.545, 1.888, 11.443], [5.65, 9.961, 13.145], [6.201, 0.14, 6.078], [4.479, 6.776, 8.744], [1.452, 7.362, 11.802], [0.444, 1.935, 10.119], [4.22, 1.172, 8.397], [2.998, 1.215, 9.479], [7.399, 4.626, 5.141], [4.439, 8.884, 5.203], [8.222, 4.952, 7.588], [5.248, 6.187, 5.106], [5.622, 1.154, 9.243], [1.017, 6.368, 7.582], [5.783, 4.693, 5.524], [9.318, 7.638, 8.21], [1.103, 1.421, 14.34], [0.686, 1.525, 12.777], [3.613, 9.853, 11.112], [3.284, 0.915, 11.042], [0.766, 8.814, 11.973], [8.778, 4.847, 6.041], [6.255, 0.021, 11.731], [7.301, 9.563, 6.58], [8.658, 9.953, 5.802], [9.988, 0.486, 12.396], [6.778, 10.156, 14.247], [10.303, 7.266, 6.966], [7.345, 2.127, 11.093], [10.142, 0.188, 7.897], [4.367, 7.405, 7.271], [8.084, 3.004, 9.959], [7.586, 9.566, 8.183], [0.325, 8.695, 6.312], [10.347, 1.604, 8.664], [0.586, 2.57, 6.037], [9.213, 3.952, 10.629], [6.732, 8.081, 6.178], [9.386, 9.583, 10.194], [4.515, 7.846, 9.945], [8.81, 9.469, 20.957], [5.31, 6.746, 21.156], [1.811, 8.22, 22.542], [7.39, 5.312, 19.304], [3.552, 1.824, 22.966], [0.057, 0.384, 21.436], [5.304, 4.216, 20.959], [0.057, 5.632, 21.443], [1.01, 6.369, 13.024], [5.312, 8.219, 22.546], [0.458, 3.098, 12.32], [9.03, 2.716, 15.829], [7.058, 0.382, 21.443], [0.926, 0.18, 16.878], [7.056, 1.822, 22.971], [3.567, 3.216, 14.397], [0.06, 9.515, 22.909], [1.808, 6.745, 21.154], [8.675, 8.111, 17.353], [7.115, 3.694, 15.843], [1.807, 1.496, 21.15], [2.142, 6.276, 17.037], [8.804, 2.968, 22.547], [1.787, 7.091, 18.874], [5.942, 4.974, 16.823], [9.017, 2.958, 18.65], [0.077, 8.971, 16.329], [3.252, 5.614, 19.242], [1.805, 2.968, 22.543], [7.064, 9.515, 22.919], [6.043, 4.279, 14.143], [5.829, 9.801, 17.104], [3.56, 7.076, 22.966], [5.317, 8.432, 12.587], [0.758, 3.668, 16.946], [8.67, 7.114, 14.142], [10.032, 1.818, 17.52], [1.772, 3.944, 18.746], [0.057, 1.821, 22.967], [3.558, 5.633, 21.441], [8.809, 6.746, 21.155], [4.116, 5.57, 17.261], [1.801, 10.365, 18.66], [8.807, 1.499, 21.154], [7.204, 6.554, 17.733], [9.225, 8.988, 14.887], [3.562, 9.518, 22.917], [0.062, 7.073, 22.97], [8.8, 0.1, 17.074], [8.545, 9.519, 18.91], [5.316, 9.466, 20.961], [5.308, 1.495, 21.157], [6.973, 0.131, 19.35], [8.811, 8.219, 22.544], [7.057, 5.631, 21.444], [8.379, 5.068, 16.906], [1.448, 2.01, 18.639], [3.557, 0.382, 21.44], [7.048, 4.264, 22.92], [1.814, 9.467, 20.956], [3.151, 8.623, 18.748], [5.304, 2.97, 22.545], [10.326, 0.263, 19.314], [6.178, 2.21, 16.683], [5.273, 9.029, 18.841], [8.799, 4.218, 20.962], [7.062, 7.072, 22.971], [1.805, 4.217, 20.96], [4.577, 1.748, 17.692], [0.05, 4.264, 22.916], [3.553, 4.267, 22.917], [0.454, 5.537, 19.264], [8.421, 4.125, 19.414], [5.184, 7.161, 17.814], [9.918, 4.548, 15.815], [7.408, 6.356, 12.651], [7.167, 5.069, 13.43], [0.548, 8.546, 18.319], [8.502, 4.932, 14.309], [3.746, 5.703, 15.097], [3.089, 1.381, 14.552], [7.192, 7.398, 15.428], [7.675, 7.476, 11.617], [4.474, 4.382, 14.386], [7.051, 8.063, 19.198], [1.967, 6.632, 14.859], [10.435, 6.44, 15.379], [1.706, 8.508, 15.294], [3.651, 3.558, 17.827], [7.43, 9.427, 15.932], [3.813, 0.501, 19.19], [3.043, 7.448, 12.068]]}, "structure_after_r2SCAN": {"cell_angstrom": [10.5, 10.5, 28.0], "elements": "O Si O O Si O O O Si O O O Si Si O O Si O O Si Si Si O O O O O O O Si Si O O Si O Si Si O Si O O O O O O O Si O O Si O Si O Si O Si O O O Si O O O Si O O Si Si O O O O O O Hf O O Hf O Hf O Hf O O Hf O O O O O O Hf O O Hf Hf O O Hf O Hf O O O O O O Hf Hf Hf O Hf O Hf Hf O Hf O O O O Hf O O O Hf Hf O O Hf O O O Hf O O Hf O O O Hf O O O Be O Sn O Be O O O Sn O Be Be O Sn O O O Sn O O", "tags": "11101001111001111000000001101101110011010000100011111010011010010000101122212222121121212211212111112211211111222112112211221221122212111222122111111111111111111111", "positions_angstrom": [[3.47, 0.977, 16.4], [9.818, 9.488, 11.751], [5.955, 6.146, 8.887], [5.727, 4.44, 7.116], [4.189, 8.387, 11.398], [9.86, 3.636, 5.717], [4.069, 10.345, 7.455], [7.579, 7.737, 10.166], [0.261, 3.459, 10.729], [6.832, 3.854, 9.455], [4.279, 0.102, 13.659], [3.89, 1.062, 5.113], [5.192, 7.603, 5.901], [5.972, 1.321, 10.84], [1.132, 4.472, 9.812], [3.194, 5.806, 8.958], [1.579, 5.89, 9.091], [2.062, 2.992, 5.466], [9.553, 6.292, 5.875], [6.739, 4.906, 8.274], [4.602, 10.347, 5.91], [10.162, 10.208, 6.343], [0.714, 2.523, 7.653], [4.682, 3.587, 5.029], [3.867, 2.398, 7.371], [8.77, 8.399, 12.414], [2.128, 1.178, 12.08], [0.279, 1.008, 5.545], [8.792, 2.142, 8.785], [8.46, 8.626, 9.198], [3.622, 2.554, 5.752], [1.146, 6.948, 10.254], [4.556, 1.883, 11.434], [5.662, 9.953, 13.128], [6.201, 0.14, 6.078], [4.479, 6.776, 8.744], [1.461, 7.365, 11.795], [0.445, 1.934, 10.116], [4.22, 1.172, 8.397], [3.001, 1.212, 9.474], [7.399, 4.626, 5.141], [4.439, 8.884, 5.203], [8.222, 4.952, 7.588], [5.248, 6.187, 5.106], [5.626, 1.158, 9.233], [1.017, 6.368, 7.582], [5.783, 4.693, 5.524], [9.318, 7.638, 8.21], [1.123, 1.426, 14.332], [0.698, 1.528, 12.772], [3.616, 9.852, 11.104], [3.293, 0.913, 11.035], [0.786, 8.824, 11.955], [8.778, 4.847, 6.041], [6.264, 0.013, 11.713], [7.301, 9.563, 6.58], [8.658, 9.953, 5.802], [9.998, 0.49, 12.388], [6.811, 10.121, 14.213], [10.303, 7.266, 6.966], [7.349, 2.121, 11.084], [10.142, 0.188, 7.897], [4.367, 7.405, 7.271], [8.086, 3.002, 9.956], [7.586, 9.566, 8.183], [0.325, 8.695, 6.312], [10.347, 1.604, 8.664], [0.586, 2.57, 6.037], [9.217, 3.945, 10.625], [6.732, 8.081, 6.178], [9.395, 9.586, 10.186], [4.521, 7.856, 9.932], [8.841, 9.44, 20.914], [5.342, 6.717, 21.113], [1.843, 8.191, 22.499], [7.427, 5.286, 19.259], [3.584, 1.795, 22.922], [0.089, 0.355, 21.392], [5.335, 4.188, 20.916], [0.089, 5.604, 21.399], [1.021, 6.382, 13.02], [5.344, 8.19, 22.503], [0.475, 3.102, 12.312], [9.068, 2.705, 15.785], [7.09, 0.353, 21.4], [0.969, 0.164, 16.834], [7.088, 1.793, 22.928], [3.566, 3.232, 14.267], [0.092, 9.486, 22.866], [1.84, 6.716, 21.111], [8.722, 8.098, 17.316], [7.144, 3.698, 15.784], [1.839, 1.467, 21.107], [2.177, 6.251, 17.004], [8.836, 2.94, 22.504], [1.818, 7.076, 18.848], [5.98, 4.966, 16.778], [9.074, 2.958, 18.599], [0.11, 8.957, 16.296], [3.288, 5.599, 19.197], [1.836, 2.939, 22.5], [7.095, 9.486, 22.876], [6.06, 4.287, 14.097], [5.857, 9.794, 17.068], [3.592, 7.047, 22.922], [5.324, 8.432, 12.567], [0.811, 3.655, 16.888], [8.693, 7.099, 14.117], [10.074, 1.808, 17.464], [1.811, 3.927, 18.696], [0.088, 1.792, 22.924], [3.59, 5.604, 21.398], [8.841, 6.717, 21.112], [4.16, 5.549, 17.229], [1.836, 10.353, 18.617], [8.839, 1.47, 21.11], [7.238, 6.534, 17.701], [9.256, 8.969, 14.853], [3.594, 9.489, 22.874], [0.093, 7.044, 22.927], [8.832, 0.09, 17.029], [8.572, 9.515, 18.868], [5.347, 9.438, 20.918], [5.34, 1.466, 21.114], [7.0, 0.13, 19.3], [8.843, 8.19, 22.5], [7.089, 5.602, 21.401], [8.419, 5.065, 16.863], [1.486, 1.997, 18.599], [3.589, 0.353, 21.397], [7.08, 4.235, 22.877], [1.846, 9.438, 20.913], [3.179, 8.604, 18.709], [5.336, 2.941, 22.502], [10.361, 0.24, 19.271], [6.211, 2.21, 16.608], [5.298, 9.005, 18.803], [8.83, 4.19, 20.919], [7.094, 7.043, 22.928], [1.836, 4.188, 20.917], [4.65, 1.729, 17.667], [0.082, 4.235, 22.873], [3.585, 4.238, 22.874], [0.481, 5.517, 19.221], [8.467, 4.11, 19.373], [5.212, 7.138, 17.806], [9.948, 4.532, 15.776], [7.423, 6.358, 12.622], [7.189, 5.068, 13.389], [0.587, 8.527, 18.274], [8.537, 4.922, 14.258], [3.77, 5.69, 15.06], [3.11, 1.404, 14.522], [7.215, 7.382, 15.403], [7.695, 7.486, 11.612], [4.489, 4.397, 14.321], [7.085, 8.055, 19.156], [1.989, 6.622, 14.854], [10.455, 6.43, 15.362], [1.742, 8.496, 15.258], [3.711, 3.535, 17.805], [7.459, 9.411, 15.902], [3.851, 0.476, 19.146], [3.052, 7.446, 12.05]]}, "run_times": ["melt and quench of 2 cells with the learned potential PET-MAD, 64 runs (164 atoms): 2,167 to 7,486 s each on 4 vCPUs (AMD EPYC, Intel Xeon).", "r²SCAN relaxation, 128 runs (164 atoms): 135 to 988 s each on 16 vCPUs (AMD EPYC, Intel Xeon).", "HSE06 single point, 4 runs (164 atoms): 730 to 1,393 s each on 16 vCPUs (AMD EPYC, Intel Xeon)."]}